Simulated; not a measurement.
{"formula": "SrMoO3", "space_group": "P-1", "property": "dielectric response", "method": {"name": "r²SCAN+U (U = 2.7 eV on Mo) finite displacements for the vibrations and the Born charges, by forces and Berry phases, and HSE06 perturbation theory for the electronic permittivity, at 0 K, in its magnetic order", "program": "dft", "known_error": "In our tests of this method on magnetic insulators in which HSE06 gave a value, most of them with a U, the electronic permittivity was typically 5% from the measured one (12 crystals, whose mean errors reached 10%), and the static one typically 7% (15, many measured at room temperature, whose mean errors reached 21%), but no tested crystal had a moment on a 4d or 5d metal."}, "notes": ["Perturbation theory here doesn't take r²SCAN with spin, so the electronic permittivity is HSE06's, on the same structure.", "The indices and the reflectance, at normal incidence, hold well below the gap and above the vibrations, and the polarisability is by Clausius and Mossotti's relation. A single permittivity is a mean over directions, and the single index and the reflectance follow from the mean electronic permittivity. The principal indices are listed lowest first, and the birefringence is their spread.", "Tensors have x along a and y in the plane of a and b, and a Born tensor is that of the atom at its site's listed position, with a row for each direction of the field. An element's sites are numbered in the structure's order.", "The listed frequencies are harmonic, at Γ and transverse, with each degenerate set given once. Stability away from Γ wasn't calculated.", "The remaining notes are on the crystal's structure and ground state.", "The gap in r²SCAN+U may be too narrow, but a U on Mo or W can also open a gap in a crystal that is really a metal.", "r²SCAN+U can choose the wrong magnetic order, or give one to a crystal that really has none.", "With a U, an order of the d orbitals can distort a crystal far more than it really does."], "caution": "Some of these results are doubtful; see the notes after them.", "structure": {"cell": {"a": 5.613, "b": 5.619, "c": 5.651, "alpha": 119.44, "beta": 91.23, "gamma": 118.53}, "sites": [["Sr", "2i", 0.2481, 0.4991, 0.7471], ["Mo", "1a", 0, 0, 0], ["Mo", "1f", 0.5, 0, 0.5], ["O", "2i", 0.2064, 0.9775, 0.271], ["O", "2i", 0.2263, 0.4911, 0.2843], ["O", "2i", 0.3131, 0.0542, 0.8034]], "relaxed_in": "r²SCAN+U (U = 2.7 eV on Mo)", "starting_structure": "a calculated one from the Alexandria database"}, "values": {"static_permittivity": 24.8, "electronic_permittivity": 8.55, "ionic_permittivity": 16.2, "refractive_index": 2.92, "principal_refractive_indices": [2.555, 2.582, 3.531], "birefringence": 0.976, "reflectance_below_the_gap": 0.241, "electronic_polarisability_Å3_per_formula_unit": 11.0, "static_permittivity_tensor": [[28.3, -5.5, 2.5], [-5.5, 22.8, -2.3], [2.5, -2.3, 23.4]], "electronic_permittivity_tensor": [[9.43, -1.71, 2.42], [-1.71, 7.57, -1.36], [2.42, -1.36, 8.67]], "born_charges_e": [{"site": "Sr", "mean": 2.57, "tensor": [[2.57, 0, 0.01], [-0.03, 2.55, 0.03], [0.07, 0.02, 2.6]]}, {"site": "Mo1", "mean": 5.95, "tensor": [[5.56, -0.71, 0.73], [-0.73, 6.12, 0.61], [0.71, -0.1, 6.16]]}, {"site": "Mo2", "mean": 5.82, "tensor": [[6.59, 0.21, -0.67], [-0.18, 4.96, -0.8], [0.61, -0.48, 5.91]]}, {"site": "O1", "mean": -2.93, "tensor": [[-3.74, 1.1, -1.4], [1.28, -2.27, 0.85], [-1.81, 0.94, -2.78]]}, {"site": "O2", "mean": -2.76, "tensor": [[-1.57, 0.14, -0.09], [0.03, -3.82, -1.63], [-0.08, -1.44, -2.9]]}, {"site": "O3", "mean": -2.77, "tensor": [[-3.34, -0.99, 1.45], [-0.82, -2.01, 0.84], [1.16, 0.77, -2.95]]}], "infrared_active_frequencies_cm-1": [119, 141, 154, 257, 286, 296, 301, 309, 318, 327, 338, 353, 540, 546, 582], "permittivity_that_each_adds": [3.26, 1.69, 1.05, 0.09, 0.05, 1.55, 0.47, 0.04, 1.09, 1.09, 0.92, 1.48, 1.21, 1.1, 1.17], "other_optical_frequencies_cm-1": [51, 64, 121, 139, 145, 197, 337, 389, 400, 650, 651, 752], "highest_polar_longitudinal_frequency_cm-1": 716}, "ground_state": {"method": "r²SCAN+U", "program": "dft", "energy_above_hull_meV_per_atom": 0, "magnetic_order": "antiferromagnetic"}, "notes_on_the_results": {"notes": ["Of the 16.2 that the ions add to the mean permittivity, 3.26 comes from the vibration at 119 cm⁻¹ (kinetic energy 61% Sr, 20% Mo and 19% O), 1.69 from that at 141 cm⁻¹ (61% Sr, 23% Mo and 16% O) and 1.55 from that at 296 cm⁻¹ (65% Mo and 35% O). The polar vibrations' mean frequency, weighted by what each adds and taken over inverse squares, is 193 cm⁻¹.", "The lowest optical vibration's kinetic energy is 95% O, and the highest one's 100% O.", "Where the gap without exact exchange is narrow or closed, as it is here, HSE06's electronic permittivity can be far off.", "The structure's symmetry forbids piezoelectricity.", "For comparison, the crystal was relaxed again and calculated wholly in PBEsol, with a U of 4.38 eV on Mo. Its volume there is 1.5% smaller. Its gap on the k-mesh is then 1.01 eV. That gives a mean electronic permittivity of 7.47 and a static one of 23.5, with the lowest vibration at 58 cm⁻¹. That relaxation, and any run in PBEsol with phonons or Berry phases, count in this record's times, but not in its values.", "The remaining notes are on the crystal's structure and ground state.", "The crystal's relaxation began in space group C2/m with 10 atoms in the primitive cell, and didn't keep that symmetry."]}, "run_times": {"this_property": ["r²SCAN+U finite-difference Γ-point phonons with their ground state (20 atoms, 96 k-points, spin-polarised): 12 min on 16 vCPUs (AMD EPYC).", "r²SCAN+U single point with Berry-phase polarisation, 31 runs (20 atoms, 245 k-points, spin-polarised): 29 to 89 s each on 16 vCPUs (AMD EPYC), summing to 37 min.", "HSE06 single point (20 atoms, 36 k-points, spin-polarised): 10 min on 16 vCPUs (AMD EPYC).", "HSE06 DFPT permittivity and Born charges with their ground state (20 atoms, 36 k-points, further k-points of its own for the field's response, spin-polarised): 40 min on 32 vCPUs (AMD EPYC).", "PBEsol+U single point, 4 runs (20 atoms, spin-polarised): from 5 s (24 k-points, light settings) to 12 s (36 k-points) on 4 vCPUs (AMD EPYC), summing to 34 s.", "PBEsol+U search for the lowest filling of the orbitals, 2 runs (20 atoms, 12 k-points, spin-polarised, light settings): 4 to 29 s each on 4 vCPUs (AMD EPYC).", "PBEsol+U relaxation, 2 runs (20 atoms, spin-polarised): 17 s (36 k-points, 12 steps) and 29 s (150 k-points, 2 steps) on 16 vCPUs (AMD EPYC).", "PBEsol+U single point with band energies, 2 runs (20 atoms, 150 k-points, spin-polarised): 24 s (bands at 81 k-points) and 32 s (bands at 148 k-points) on 16 vCPUs (AMD EPYC).", "PBEsol+U DFPT Γ-point phonons, permittivity and Born charges with their ground state (20 atoms, 96 k-points, further k-points of its own for the field's response, spin-polarised): 4.3 min on 16 vCPUs (AMD EPYC).", "Together these used 39 vCPU-hours."]}}